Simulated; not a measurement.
{"formula": "Zr2Ta3Fe", "space_group": "P6_3/mmc", "property": "relaxed structure and formation energy", "method": {"name": "r²SCAN", "program": "dft", "known_error": "On magnetic metals in our tests, it missed measured formation enthalpies by 0.08 eV per atom and volumes by 2% on average. Its competing phases and elements may have used any of our builds. Put on one zero, their energies agreed within 0.13 meV per atom in nine of ten, but about one magnetic run in fifty ended in another state."}, "notes": ["A learned potential took the relaxation's first steps, and DFT finished it. No distortion of lower symmetry was looked for, except any that an order of spins or orbitals brings, so the crystal may be unstable against one.", "The values with spin–orbit coupling rest on a further run, with no atom moved and the spins started along c. All the others leave it out.", "The hull is built from a list of measured and predicted phases of these elements, in the same method. Most of those were relaxed by a learned potential and then loosely by DFT, which in a few left the potential's cell as it was.", "In our tests the cohesive energies of 22 transition metals missed by 0.4 eV per atom on average, and a compound carries its elements' errors in proportion.", "The states at the Fermi level are averaged over about 0.1 eV.", "The formation energy is relative to ω-Zr (lower in r²SCAN than its usual form), bcc Ta and ferromagnetic bcc Fe.", "r²SCAN puts the magnetic metals Cr, Fe and Co too low in energy beside many of their compounds, so one that has been made can seem unstable, most of all where that element is among its competing phases. In our tests, the formation energies of CoSb, Co₂P, Zr₂Co, HfCo₂, FeGe, FeSi and Cr₃Si lay about 0.1 to 0.2 eV per atom above measured ones, but those of Pt's alloys with Cr or Fe (CrPt₃, FePt, FePt₃ and Fe₃Pt) lay about as far below.", "r²SCAN can give a metal moments that are too large, or that the real one lacks, and can choose the wrong order."], "values": {"formation_energy_eV_per_atom": -0.032, "energy_above_hull_meV_per_atom": 23, "cohesive_energy_eV_per_atom": 6.68, "band_gap_eV": 0.0, "states_at_fermi_level_per_eV_per_atom": 0.73, "unenhanced_sommerfeld_coefficient_mJ_per_K2_per_mol_of_atoms": 1.72, "density_g_per_cm3": 11.53, "volume_Å3_per_atom": 18.76, "magnetic_order": "ferrimagnetic", "kind_of_order_is_decided_in_this_method": true, "net_moment_μB_per_formula_unit": 0.2, "formation_energy_with_spin_orbit_eV_per_atom": -0.037, "band_gap_with_spin_orbit_eV": 0.0, "states_at_fermi_level_with_spin_orbit_per_eV_per_atom": 0.73, "dimensions_of_bonding": 3, "is_polar": false, "nearest_neighbours_Å": {"Ta–Fe": 2.62, "Zr–Ta": 3.04}, "neighbours": {"Zr": "9 Ta (3 at 3.04 and 6 at 3.21 Å), 4 Zr (1 at 3.09 and 3 at 3.40 Å) and 3 Fe at 3.29 Å", "Ta": "2 Fe at 2.62 Å, 4 Ta (2 at 2.80 and 2 at 2.82 Å) and 6 Zr (2 at 3.04 and 4 at 3.21 Å) [icosahedron]", "Fe": "6 Ta at 2.62 Å and 6 Zr at 3.29 Å [distorted icosahedron]"}, "lowest_mixture_of_other_formulas": [{"formula": "Ta", "space_group": "P-42_1m", "share_of_atoms": 0.5, "formation_energy_eV_per_atom": -0.01, "lies_below_the_elements_reference": true, "structure_is_from": "the Materials Project"}, {"formula": "ZrFe2", "space_group": "Fd-3m", "share_of_atoms": 0.25, "formation_energy_eV_per_atom": -0.199, "structure_is_from": "the Materials Project"}, {"formula": "Zr", "share_of_atoms": 0.25}], "energy_above_that_mixture_meV_per_atom": 23}, "structure": {"cell": {"a": 5.623, "c": 8.221}, "sites": [["Zr", "4f", "1/3", "2/3", 0.0622], ["Ta", "6h", 0.8339, 0.6678, 0.25], ["Fe", "2a", 0, 0, 0]], "relaxed_in": "r²SCAN", "before_relaxation": {"source": "a calculated one from the Alexandria database", "space_group": "P6_3/mmc", "cell": {"a": 5.631, "c": 8.227}, "sites": [["Zr", "4f", "1/3", "2/3", 0.0614], ["Ta", "6h", 0.8344, 0.6688, 0.25], ["Fe", "2a", 0, 0, 0]]}}, "notes_on_the_results": {"notes": ["Another structure of this formula, one built by analogy with a form of Zr₂V₃Fe, in space group R-3m, lies 5 meV per atom below the crystal, which counts as a tie, and has nearly the same volume."]}, "run_times": {"relaxation_and_ground_state": ["The learned potential PET-OMat, first guess at the structure, which DFT may not use (12 atoms): 8 s on 4 vCPUs (Intel Xeon).", "r²SCAN single point, 10 runs (12 atoms): from 12 s (48 k-points, spin-polarised) to 29 s (294 k-points, spin-polarised, light settings) on 4 vCPUs (AMD EPYC), summing to 3.8 min.", "r²SCAN single point, 14 runs (spin-polarised): from 9 s (12 atoms, 245 k-points, light settings) to 2.6 min (48 atoms, 216 k-points) on 16 vCPUs (AMD EPYC), summing to 8.8 min.", "r²SCAN relaxation, 3 runs (spin-polarised): from 17 s (12 atoms, 245 k-points, 6 steps) to 37 s (24 atoms, 147 k-points, 4 steps) on 16 vCPUs (AMD EPYC), summing to 80 s.", "r²SCAN single point with band energies (12 atoms, 864 k-points, bands at 95 k-points, spin-polarised): 35 s on 16 vCPUs (AMD EPYC).", "r²SCAN single point with density of states (12 atoms, 100 k-points, 800-point k-mesh for the density of states, spin-polarised): 16 s on 16 vCPUs (AMD EPYC).", "r²SCAN+SOC single point with density of states (12 atoms, 100 k-points, 800-point k-mesh for the density of states): 41 s on 16 vCPUs (AMD EPYC).", "Together these used 3.4 vCPU-hours."]}}